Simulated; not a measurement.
{"material": "amorphous B₅₅H₂₉C₈Si₈ at 1.583 g/cm³", "family": "covalent amorphous films", "design": {"base": "B", "second": "C", "second_percent": 8, "third": "H", "third_percent": 29, "fourth": "Si", "fourth_percent": 8, "packing": 73}, "nominal_atomic_percent": {"B": 55.0, "C": 8.0, "H": 29.0, "Si": 8.0}, "method": "One cell of this glass, which learned potentials quenched from the melt and DFT then relaxed. One cell's values scatter about the glass's. Springs hindered gas molecules from forming while it was hot, and where there is Si they also hinder any O from bonding to C or H. The density is an input. So fast a quench leaves far more dangling bonds than a real film has, and the composition may really crystallise or unmix. VASP then calculated the cells in r²SCAN+rVV10 at one k-point, without spin. A cell counts as relaxed if no force is over 0.15 eV/Å. A learned potential proposes how the ions follow a strain or a field, and directions in which it slides are pinned. That can leave one cell's modulus a fifth too high. The moduli are Voigt's averages, an upper bound. Neighbours are counted within 0.4 Å of the sum of their covalent radii but not across four-membered rings, and their means are over the atoms other than hydrogen. The mean bond length averages each kind of bond's median, and leaves out bonds to hydrogen. The formation energy is from the elements' crystals and molecules, whose runs had their own cutoff and k-meshes, with no correction. The electrons' responses are plain r²SCAN's. The spectrum is of independent electrons on a finer mesh, with the empty bands raised by HSE06's shift. The index is at 633 nm, from ε∞ in a finite field, with that spectrum's dispersion. A defect's absorption can pull a cell's index below √ε∞.", "check_against_measurements": {"summary": "Against measurements on deposited films, at their measured densities, this method's mean error, and its root-mean-square error in a change, were: Young's modulus 15% high and 31% (9 cases, and 4 with no value); index 31% high and 76% (10 cases, and 7 with no value); dielectric constant κ 4% low and 23% (13 cases, and 1 with no value). Over amorphous materials of all sorts, they were 1% high and 2% for 50 bond lengths, and 1% high and 13% for 53 coordination numbers. The index did no better than predicting no change. No formation energy or thermal conductivity was compared.", "properties": {"Young's modulus": {"bar": "missed, with an error in a change of 31%, against a bar of 22% and 143% for predicting no change", "least_change_taken_as_resolved": "37%"}, "dielectric constant κ": {"bar": "missed, with an error in a change of 23%, against a bar of 15% and 40% for predicting no change", "least_change_taken_as_resolved": "27%"}, "mean bond length": {"bar": "missed, with an error in a change of 2.7% among films, against a bar of 2% and 22% for predicting no change", "least_change_taken_as_resolved": "4%"}, "mean coordination number": {"bar": "missed, with an error in a change of 13% (15% among films), against a bar of 10% and 69% for predicting no change", "least_change_taken_as_resolved": "17%"}}, "failed": {"refractive index": "an error in a change of 76%, against a bar of 3.5% and 18% for predicting no change"}}, "caution": "Some of these results are doubtful; see the notes after them.", "atoms_in_the_cell": {"B": 68, "C": 10, "H": 36, "Si": 10}, "density_g_per_cm3": 1.583, "mean_coordination": 5.375, "mean_bond_length_angstrom": 1.82, "formation_energy_ev_per_atom": 0.09, "pressure_gpa": -4.011, "failures": ["It gave no elastic constants. The learned potential, which proposes the ions' moves, kept sliding into other minima."], "structure_from_the_learned_potential": {"cubic_cell_side_angstrom": 10.714, "positions_angstrom": {"B": [[3.989, 8.938, 0.644], [7.252, 10.501, 0.225], [7.304, 9.469, 9.456], [8.97, 1.762, 9.741], [6.535, 0.383, 9.463], [6.363, 8.042, 9.873], [10.633, 7.434, 6.096], [1.138, 6.545, 9.456], [2.047, 9.361, 9.207], [5.44, 6.799, 8.996], [10.536, 7.484, 9.678], [2.622, 6.331, 5.773], [4.612, 9.996, 6.37], [2.399, 6.74, 10.674], [8.761, 9.709, 10.545], [3.908, 3.838, 6.901], [4.33, 2.301, 6.002], [7.574, 1.584, 8.655], [4.793, 0.827, 7.138], [7.457, 10.561, 8.022], [5.841, 1.559, 3.461], [7.373, 1.534, 10.486], [5.471, 5.267, 9.929], [3.927, 7.165, 0.767], [5.791, 9.841, 5.144], [3.247, 1.385, 4.654], [2.868, 8.077, 5.974], [4.209, 0.898, 3.288], [4.588, 8.068, 9.889], [9.082, 0.689, 8.264], [2.704, 9.014, 4.43], [9.852, 0.234, 9.851], [5.532, 10.593, 3.664], [2.148, 7.967, 3.057], [8.361, 8.065, 1.255], [3.583, 8.92, 8.327], [6.847, 7.339, 0.832], [5.388, 6.6, 1.867], [9.057, 9.68, 8.797], [0.486, 7.478, 3.273], [2.396, 5.442, 9.592], [5.953, 2.488, 4.939], [6.29, 10.694, 6.628], [10.561, 6.536, 4.602], [2.542, 8.052, 1.34], [0.93, 8.228, 8.43], [3.9, 10.314, 4.62], [6.711, 0.726, 4.93], [1.404, 8.094, 10.316], [3.986, 6.316, 9.912], [3.145, 7.333, 4.378], [1.629, 6.242, 4.126], [6.375, 5.585, 0.812], [3.438, 0.613, 6.154], [0.918, 6.003, 5.901], [3.686, 9.577, 9.779], [4.455, 2.455, 4.055], [9.522, 8.087, 0.068], [6.096, 1.737, 6.493], [10.42, 8.305, 4.602], [4.613, 5.483, 0.764], [6.418, 4.656, 5.927], [1.046, 9.096, 3.805], [1.485, 7.417, 6.829], [2.295, 9.481, 0.209], [6.878, 6.391, 9.992], [8.774, 0.686, 0.484], [1.146, 8.895, 5.663]], "C": [[6.987, 4.027, 7.33], [6.896, 2.6, 7.574], [9.99, 8.416, 8.362], [5.293, 5.832, 5.721], [9.467, 7.653, 7.165], [6.873, 3.803, 4.726], [0.049, 2.88, 5.626], [3.816, 5.185, 5.915], [4.043, 8.597, 6.938], [0.003, 3.973, 1.539]], "H": [[10.529, 4.379, 0.545], [6.776, 2.393, 0.347], [6.692, 4.221, 3.736], [3.669, 0.773, 2.23], [0.481, 1.925, 5.922], [3.596, 4.629, 4.99], [0.934, 9.879, 6.301], [9.761, 1.005, 7.342], [7.909, 6.051, 9.504], [4.107, 3.468, 3.519], [8.654, 8.21, 6.705], [9.986, 4.38, 2.239], [10.649, 2.886, 1.518], [9.391, 8.909, 4.572], [9.562, 2.793, 9.797], [7.714, 4.601, 7.908], [6.526, 1.921, 2.565], [2.391, 0.494, 6.704], [0.738, 10.14, 3.313], [9.054, 6.681, 7.459], [9.677, 5.79, 4.305], [6.215, 8.731, 4.916], [7.054, 4.728, 1.272], [7.887, 0.67, 4.736], [9.962, 4.481, 7.727], [10.678, 7.191, 2.238], [8.665, 8.472, 2.328], [2.105, 1.617, 4.452], [9.201, 0.943, 1.565], [6.744, 7.879, 6.838], [0.99, 4.286, 1.89], [9.681, 2.738, 5.563], [0.43, 3.129, 4.634], [7.914, 3.487, 4.792], [5.961, 9.761, 2.824], [1.863, 5.232, 3.537]], "Si": [[2.771, 2.043, 9.791], [1.171, 0.283, 10.121], [5.933, 9.216, 1.042], [2.326, 3.805, 8.199], [3.181, 4.115, 0.18], [5.431, 7.255, 7.03], [4.933, 6.613, 3.973], [5.337, 3.897, 8.351], [4.585, 0.643, 9.114], [0.412, 4.28, 6.824]]}}, "structure_relaxed_by_dft": {"cubic_cell_side_angstrom": 10.714, "positions_angstrom": {"B": [[3.94, 8.946, 0.689], [7.214, 10.51, 0.228], [7.298, 9.451, 9.452], [8.982, 1.738, 9.701], [6.528, 0.351, 9.434], [6.355, 8.054, 9.873], [10.579, 7.442, 6.083], [1.179, 6.486, 9.662], [1.991, 9.161, 9.237], [5.426, 6.753, 9.022], [10.556, 7.41, 9.665], [2.61, 6.363, 5.734], [4.636, 9.99, 6.402], [2.426, 6.663, 0.06], [8.728, 9.724, 10.552], [3.883, 3.867, 6.918], [4.391, 2.34, 6.002], [7.607, 1.515, 8.6], [4.855, 0.776, 7.181], [7.465, 10.488, 7.995], [5.831, 1.589, 3.415], [7.384, 1.531, 10.434], [5.483, 5.29, 10.033], [3.954, 7.176, 0.823], [5.758, 9.819, 5.096], [3.273, 1.473, 4.7], [2.862, 8.113, 5.948], [4.206, 0.977, 3.257], [4.605, 8.05, 9.94], [9.112, 0.622, 8.242], [2.691, 9.073, 4.411], [9.842, 0.207, 9.837], [5.496, 10.619, 3.68], [2.156, 7.969, 3.074], [8.456, 8.019, 1.127], [3.594, 8.86, 8.323], [6.896, 7.376, 0.832], [5.495, 6.685, 1.931], [9.017, 9.629, 8.803], [0.486, 7.501, 3.264], [2.429, 5.394, 9.678], [5.991, 2.486, 4.937], [6.296, 10.627, 6.622], [10.551, 6.543, 4.569], [2.507, 8.032, 1.379], [0.893, 8.384, 8.208], [3.885, 10.351, 4.616], [6.713, 0.695, 4.899], [1.319, 8.01, 10.539], [4.01, 6.336, 10.018], [3.176, 7.377, 4.361], [1.646, 6.302, 4.074], [6.451, 5.627, 0.867], [3.475, 0.658, 6.157], [0.897, 6.025, 5.876], [3.621, 9.498, 9.767], [4.489, 2.508, 3.994], [9.639, 8.255, 10.66], [6.124, 1.691, 6.437], [10.402, 8.347, 4.59], [4.685, 5.529, 0.886], [6.409, 4.626, 5.938], [1.02, 9.132, 3.776], [1.473, 7.476, 6.737], [2.241, 9.438, 0.226], [6.904, 6.409, 10.006], [8.766, 0.693, 0.46], [1.14, 8.963, 5.619]], "C": [[6.959, 3.935, 7.384], [6.985, 2.507, 7.496], [9.98, 8.342, 8.377], [5.295, 5.794, 5.721], [9.422, 7.555, 7.179], [6.939, 3.817, 4.756], [10.692, 2.894, 5.671], [3.767, 5.208, 5.897], [4.053, 8.574, 6.935], [10.662, 3.945, 1.532]], "H": [[10.514, 4.387, 0.545], [6.795, 2.419, 0.252], [6.786, 4.261, 3.768], [3.651, 0.855, 2.205], [0.535, 1.978, 5.875], [3.561, 4.642, 4.977], [0.916, 9.955, 6.243], [9.81, 0.927, 7.33], [7.921, 6.041, 9.508], [4.177, 3.538, 3.466], [8.563, 8.095, 6.777], [9.896, 4.321, 2.213], [10.587, 2.859, 1.462], [9.353, 8.915, 4.533], [9.579, 2.767, 9.738], [7.691, 4.482, 7.996], [6.515, 1.921, 2.502], [2.442, 0.548, 6.751], [0.717, 10.136, 3.199], [9.061, 6.556, 7.458], [9.641, 5.834, 4.253], [6.114, 8.657, 4.858], [7.149, 4.762, 1.29], [7.884, 0.634, 4.679], [9.986, 4.584, 7.77], [10.646, 7.239, 2.239], [8.917, 8.309, 2.187], [2.138, 1.76, 4.498], [9.201, 0.948, 1.538], [6.744, 7.833, 6.845], [0.925, 4.228, 1.932], [9.63, 2.654, 5.769], [0.177, 3.19, 4.637], [7.967, 3.452, 4.841], [5.9, 9.775, 2.796], [1.882, 5.284, 3.491]], "Si": [[2.765, 2.036, 9.79], [1.141, 0.277, 10.211], [5.876, 9.257, 1.119], [2.277, 3.825, 8.215], [3.322, 4.113, 0.265], [5.418, 7.221, 7.015], [4.998, 6.682, 4.014], [5.275, 4.263, 8.29], [4.536, 0.569, 9.139], [0.41, 4.298, 6.841]]}}, "notes_on_the_results": {"known_limit": "A later test found that the cells of amorphous B₅₅H₂₉C₈Si₈ at 1.583 g/cm³ (a packing of 73) have partly unmixed. On average, H is 51% of the atoms in a cell's richer half and 11% in the other, where a random mix would give about 36% and 22%. The means over the cells may therefore depend on their size, and needn't be a uniform film's. "}, "run_times": ["melt and quenches on learned NEPs in LAMMPS, and an anneal on PET-MAD-S 1.6, 6 runs (124 to 128 atoms): 5,972 to 10,881 s each on 4 vCPUs (AMD EPYC).", "r²SCAN+rVV10 relaxation in VASP, 6 runs (124 to 128 atoms): 672 to 1,252 s each on 16 vCPUs (AMD EPYC).", "r²SCAN response to a field in VASP, 4 runs (124 to 128 atoms): 1,048 to 1,796 s each on 16 vCPUs (AMD EPYC).", "r²SCAN+rVV10 force constants in VASP, 4 runs (124 to 128 atoms): 507 to 920 s each on 16 vCPUs (AMD EPYC, Intel Xeon).", "r²SCAN+rVV10 elastic constants in VASP, 5 runs (124 to 128 atoms): 1,215 to 2,765 s each on 16 vCPUs (AMD EPYC).", "HSE06 levels in VASP, 4 runs (124 to 128 atoms): 79 to 291 s each on 16 vCPUs (AMD EPYC, Intel Xeon).", "r²SCAN optical spectrum in VASP, 4 runs (124 to 128 atoms): 340 to 555 s each on 16 vCPUs (AMD EPYC).", "r²SCAN+rVV10 elastic constants in VASP, with no result: 505 s on 16 vCPUs (AMD EPYC)."]}